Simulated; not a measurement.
{"formula": "TeO2", "space_group": "P4_12_12", "property": "a dopant's or impurity's charge states, levels and formation energy", "of": {"defect": "Sb on Te's site"}, "series": ["Guests on Te's site in TeO2 (P4_12_12)", "Sb on Te's site in different crystals"], "results": {"r²SCAN": {"method": {"name": "r²SCAN supercell at one k-point, searched from several starting structures in PBEsol, corrected for its size, and set against HSE06's band edges, with the energies of the states that are stable or nearly so from a larger supercell of 96 atoms", "program": "VASP 6.6.1 for the supercells and the alignment of the band edges, and our DFT code for the host's permittivities, gap in HSE06 and competing phases, with our own scripts for the search, the relaxations and the size correction", "known_error": "As it's run here, 23 levels of single acceptors were 0.20 eV from measured ones on average, or 48% of their mean depth, and mostly too deep. It gave no value for 1 more, which may be the harder ones. The tests of the method as it's run here weren't blind: the calculation, and our rules for which values count, were refined after results on those cases had been seen, though nothing was fitted to them. With earlier builds and no larger supercell, a blind test missed our pass mark on 15 acceptors, whose depths were 0.20 eV from measured ones on average (75% of the mean depth), and mostly too large. Formation energies were checked only for 8 interstitial 3d metals in Si, and were 0.43 eV (16%) from measured ones on average, and mostly too low.", "formation_energies": "They are VASP's, all raised by 0.03 eV, which is our DFT code's difference from it on single points at a charge of −1, each with its own elements. That is because VASP's PAW files here are lighter."}, "values": {"host_band_gap_in_HSE06_eV": 4.17, "stable_charges": [1, -1], "further_charges_may_be_stable": true, "transition_levels": [{"charges": "+1/-1", "above_valence_band_eV": 1.23, "below_conduction_band_eV": 2.94}], "formation_energy_with_fermi_level_at_valence_band_top_eV": {"+1": 0.25, "-1": 2.7}, "formation_energy_with_fermi_level_in_mid_gap_eV": 0.62, "growth_for_these_energies": {"favours_the_defect": "most", "chemical_potentials_from_elements_at_0_K_eV": {"Sb": -1.32, "Te": 0.0}, "in_equilibrium_with": ["solid SbO₂ from the Materials Project"]}}, "bader_charges": {"method": "Bader's partition of r²SCAN's density in our DFT code, on VASP's structures and spins, in units of e. They are usually much smaller than formal charges.", "by_the_cell's_charge": {"+1": {"guest": 2.94, "atom_that_it_replaces": 2.48, "nearest_neighbours": [{"element": "O", "count": 5, "mean_charge": -1.22, "in_the_perfect_crystal": -1.24}]}, "−1": {"guest": 2.05, "atom_that_it_replaces": 2.48, "nearest_neighbours": [{"element": "O", "count": 4, "mean_charge": -1.27, "in_the_perfect_crystal": -1.24}]}}}, "second_code": {"method": "Our DFT code repeated the stable states in r²SCAN as single points on VASP's structures and spins, with its own PAW files and its own energies of the elements. It then searched each for a lower electronic state, with the spin free and the atoms held. The structures, the band edges, any change in a larger supercell and any hydrogen-like estimate are taken from the first calculation, so those aren't checked.", "levels_above_valence_band": {"(+1/−1)": {"VASP_eV": 1.23, "dft_eV": 1.27, "difference_as_percent_of_the_gap": 1.2}}, "formation_energy_from_the_elements_in_mid_gap": {"VASP_eV": -0.73, "dft_eV": -0.7, "difference_as_percent": 4.1}, "search_by_charge": {"+1": "It found no state more than 0.05 eV lower.", "−1": "It found no state more than 0.05 eV lower."}}, "g0w0": {"method": "Our DFT code ran G₀W₀ from r²SCAN, without spin–orbit coupling, on the host's own cell, with a k-mesh of 3×3×2, and on the defect's closed shells, with the supercell's 48 sites and one k-point. A closed shell's quasiparticle gives the level with the atoms held, and our own code corrects that for the cell's size, taking its charge as a point. VASP's energy of the relaxation that follows is added where an electron leaves, and subtracted where one arrives. A level that takes several electrons at once is the mean of its steps. These levels weren't converged in the cell's size or checked against measurements, and a d or f level can depend strongly on the functional from which G₀W₀ starts.", "host's_gap_eV": 4.62, "levels": {"(+1/−1)": {"r²SCAN's_level_as_percent_of_HSE06's_gap": 29, "G₀W₀'s_level_above_its_valence_band_eV": 1.27, "as_percent_of_its_gap": 28, "steps": [{"from_charge": 1, "to_charge": 0, "G₀W₀'s_level_with_the_atoms_held_eV": 2.83, "r²SCAN's_relaxation_energy_eV": 1.4, "change_in_a_larger_supercell_eV": 0.01}, {"from_charge": -1, "to_charge": 0, "G₀W₀'s_level_with_the_atoms_held_eV": 0.46, "r²SCAN's_relaxation_energy_eV": 0.64, "change_in_a_larger_supercell_eV": 0.01}]}}}}, "HSE06": {"method": {"name": "HSE06 supercell at one k-point, with the atoms relaxed from where r²SCAN left them after a search in PBEsol, and corrected for its size, with r²SCAN's changes of energy in a larger supercell of 96 atoms", "program": "Our DFT code, after the semilocal runs in VASP 6.6.1, with our own scripts for the search, the relaxations and the size correction", "known_error": "As it's run here, 22 levels of single acceptors were 0.12 eV from measured ones on average, or 29% of their mean depth. It gave no value for 2 more, which may be the harder ones. The tests of the method as it's run here weren't blind: the calculation, and our rules for which values count, were refined after results on those cases had been seen, though nothing was fitted to them."}, "values": {"host_band_gap_eV": 4.2, "stable_charges": [1, -1], "transition_levels": [{"charges": "+1/-1", "above_valence_band_eV": 1.13, "below_conduction_band_eV": 3.06}]}}, "DD-RSH-CAM": {"method": {"name": "DD-RSH-CAM supercell at one k-point, with the atoms relaxed from where r²SCAN left them after a search in PBEsol, and corrected for its size, with r²SCAN's changes of energy in a larger supercell of 96 atoms", "program": "Our DFT code, after the semilocal runs in VASP 6.6.1, with our own scripts for the search, the relaxations and the size correction", "known_error": "As it's run here, 20 levels of single acceptors were 0.53 eV from measured ones on average, or 122% of their mean depth, and mostly too deep. We count that as a miss. It gave no value for 4 more, which may be the harder ones. The tests of the method as it's run here weren't blind: the calculation, and our rules for which values count, were refined after results on those cases had been seen, though nothing was fitted to them."}, "values": {"host_band_gap_eV": 4.97, "stable_charges": [1, -1], "transition_levels": [{"charges": "+1/-1", "above_valence_band_eV": 1.56, "below_conduction_band_eV": 3.41}]}}}, "agreement": "The functionals r²SCAN, HSE06 and DD-RSH-CAM agree that this defect can turn positive (a donor level) or negative (an acceptor level), and that it is stable at a charge of +1 and −1. A level counts here however deep it is, and needn't dope the crystal. Further charges may be stable in r²SCAN. The one level that can be compared is (+1/−1): r²SCAN, HSE06 and DD-RSH-CAM put it 29%, 27% and 31% of the way up their gaps, and differ by 4% of the gap. These results aren't independent: the hybrids start from r²SCAN's structures and spins, or from each other's, and try no other charge, and r²SCAN takes HSE06's band edges.", "formation_energy_from_the_elements_in_mid_gap": {"about": "The guest comes from its element at 0 K, and any atom that it replaces returns to its own, so no compound limits their chemical potentials. The Fermi level is in the middle of HSE06's gap, and each method has its own lowest charge there. The elements have r²SCAN's structures and magnetic orders in each method, but for weak moments and moves worth under 0.05 eV, and any change that r²SCAN found in a larger supercell is added in each. Unless it's noted otherwise, the r²SCAN and rev-vdW-DF2 values are VASP's, shifted by our DFT code's difference from it on single points in r²SCAN. The HSE06 value comes from the same code and supercells as its levels, with no dispersion forces. The rev-vdW-DF2 value comes from single points in VASP on r²SCAN's structures and spins, at each charge within 0.5 eV of the lowest in r²SCAN. HSE06's and rev-vdW-DF2's formation energies haven't been checked against measurements.", "r²SCAN": {"program": "VASP, shifted towards our DFT code", "charge": -1, "energy_eV": -0.7}, "HSE06": {"program": "our DFT code", "charge": -1, "energy_eV": -0.77, "by_charge_with_fermi_level_at_valence_band_top_eV": {"+1": -0.94, "−1": 1.33}}, "rev-vdW-DF2": {"program": "VASP, shifted towards our DFT code", "charge": -1, "energy_eV": -0.68}, "agreement": {"on_the_sign": "they agree", "spread_eV": 0.09, "spread_as_percent_of_the_mean_size": 13}}, "explaining_quantities": {"about": "These are for the first supercell, and the charges that came out stable, except those whose energy is only an estimate. Each functional relaxes from the last one's structure, and stops once it's predicted to gain under 8 meV more (16 in r²SCAN, after its first step), so distances may be a few hundredths of an Å off its own minimum, or still the last one's. One k-point can split bonds that should be equal, by as much as 6% for a soft centre in a narrow gap, and so a splitting of that size doesn't show a real distortion. A guest's move off its site may be false too. Orbitals are Kohn–Sham ones at the supercell's one k-point, which misses the band edges, and count from that functional's own valence-band top with no correction for the cell's charge, so they aren't transition levels. The nearest atoms needn't all be bonded.", "host_band_edges_on_r²SCAN's_structure_with_the_mean_potentials_aligned": {"r²SCAN": {"valence_band_top_eV": 0.0, "conduction_band_bottom_eV": 3.41}, "HSE06": {"valence_band_top_eV": -0.56, "conduction_band_bottom_eV": 3.61}}, "host_static_permittivity_in_r²SCAN_principal_values": [19.5, 19.5, 24.2], "r²SCAN": {"moments_and_shares": "within VASP's atomic spheres", "nearest_atoms_of_the_replaced_atom_Å": {"O": [1.88, 1.88, 2.12, 2.12]}, "by_charge": {"+1": {"nearest_atoms_Å": {"O": [1.89, 1.93, 1.98, 1.99, 2.11]}, "guest_off_its_site_Å": 0.4, "largest_move_of_a_host_atom_Å": 0.66, "the_cell's_moment_μB": 0, "highest_filled_orbital": {"eV": -0.07, "percent_on_the_guest": 0}, "lowest_empty_orbital": {"eV": 1.73, "percent_on_the_guest": 32}}, "-1": {"no_atom_moved_in_this_functional": true, "nearest_atoms_Å": {"O": [1.98, 1.98, 2.2, 2.2]}, "guest_off_its_site_Å": 0.08, "largest_move_of_a_host_atom_Å": 0.1, "the_cell's_moment_μB": 0, "highest_filled_orbital": {"eV": 0.33, "percent_on_the_guest": 26}, "lowest_empty_orbital": {"eV": 3.57, "percent_on_the_guest": 0}}}}, "HSE06": {"moments_and_shares": "Hirshfeld's and Voronoi's, in our DFT code", "nearest_atoms_of_the_replaced_atom_Å": {"O": [1.87, 1.87, 2.11, 2.11]}, "by_charge": {"+1": {"nearest_atoms_Å": {"O": [1.86, 1.9, 1.96, 1.97, 2.08]}, "guest_off_its_site_Å": 0.44, "largest_move_of_a_host_atom_Å": 0.69, "the_cell's_moment_μB": 0, "highest_filled_orbital": {"eV": -0.11, "percent_on_the_guest": 0}, "lowest_empty_orbital": {"eV": 2.8, "percent_on_the_guest": 29}}, "-1": {"nearest_atoms_Å": {"O": [1.97, 1.98, 2.2, 2.2]}, "guest_off_its_site_Å": 0.08, "largest_move_of_a_host_atom_Å": 0.12, "the_cell's_moment_μB": 0, "highest_filled_orbital": {"eV": 0.26, "percent_on_the_guest": 28}, "lowest_empty_orbital": {"eV": 4.39, "percent_on_the_guest": 0}}}}, "DD-RSH-CAM": {"moments_and_shares": "Hirshfeld's and Voronoi's, in our DFT code", "nearest_atoms_of_the_replaced_atom_Å": {"O": [1.85, 1.85, 2.09, 2.09]}, "by_charge": {"+1": {"nearest_atoms_Å": {"O": [1.85, 1.89, 1.94, 1.94, 2.03]}, "guest_off_its_site_Å": 0.48, "largest_move_of_a_host_atom_Å": 0.78, "the_cell's_moment_μB": 0, "highest_filled_orbital": {"eV": -0.13, "percent_on_the_guest": 0}, "lowest_empty_orbital": {"eV": 3.69, "percent_on_the_guest": 29}}, "-1": {"nearest_atoms_Å": {"O": [1.95, 1.95, 2.19, 2.19]}, "guest_off_its_site_Å": 0.07, "largest_move_of_a_host_atom_Å": 0.12, "the_cell's_moment_μB": 0, "highest_filled_orbital": {"eV": 0.24, "percent_on_the_guest": 31}, "lowest_empty_orbital": {"eV": 5.19, "percent_on_the_guest": 0}}}}}, "structure": {"host": {"relaxed_in": "r²SCAN", "relaxed_by": "our DFT code", "cell": {"a": 4.844, "c": 7.703}, "sites": [["Te", "4a", 0.0299, 0.0299, 0], ["O", "8b", 0.1388, 0.2619, 0.1841]], "starting_structure": "a measured one from the Crystallography Open Database"}, "defect_in_r²SCAN": {"supercell_vectors_Å": [[-9.689, 0.0, 0.0], [0.0, -9.689, 0.0], [-4.844, -4.844, 7.703]], "the_16_nearest_atoms_from_the_guest_by_charge_Å": {"+1": [["O", 0.56, 1.21, 1.34], ["O", 0.92, 0.41, -1.64], ["O", 1.32, -1.47, 0.2], ["O", -1.53, 1.08, -0.65], ["O", -1.12, -0.78, 1.62], ["O", -0.9, -1.63, -2.72], ["Te", -0.3, -0.42, 3.43], ["Te", 2.18, 2.41, 1.64], ["Te", 1.99, -2.63, 1.59], ["O", -3.36, -1.47, 0.06], ["Te", 2.25, 1.9, -2.31], ["Te", -2.49, 1.82, -2.19], ["O", 0.95, -2.1, 3.04], ["O", 1.6, 3.48, 0.19], ["O", -1.46, -3.47, -0.81], ["O", 3.44, 1.46, -0.91]], "-1": [["O", 1.18, 0.61, -1.48], ["O", 0.61, 1.18, 1.48], ["O", 1.72, -1.28, 0.49], ["O", -1.28, 1.72, -0.49], ["O", -0.76, -1.41, -2.49], ["O", -1.41, -0.76, 2.5], ["O", -1.25, -3.21, -0.52], ["O", -3.21, -1.25, 0.52], ["Te", 2.11, 2.4, 1.92], ["Te", 2.4, 2.11, -1.92], ["Te", 2.21, -2.38, 1.91], ["Te", -2.38, 2.21, -1.91], ["Te", -0.25, -0.23, -3.87], ["Te", -0.23, -0.25, 3.88], ["O", -1.85, 1.05, -3.3], ["O", 1.05, -1.85, 3.3]]}}}, "notes": {"on all the methods": ["Charges from +1 to −1 were calculated, in a supercell of 48 atoms whose images lie 9.7 Å apart. There, at one mean-value k-point, away from Γ, VASP relaxed 34 defect structures with PBEsol, and then, with r²SCAN, the best at each charge that the defect held. A relaxation stops, often at its first step in the second functional, once it is predicted to gain under 4 meV more in the first or 8 meV in the second (16 after its first step), and that gain is counted. One that runs out of steps may have up to 50 meV left. The size correction (after Kumagai and Oba) uses a static permittivity of 19 to 24 by axis. Of the structures in PBEsol, 20 began from random distortions, at charges of +1, 0 and −1. Where PBEsol left other forms near the best there, the lowest few were relaxed in r²SCAN too. Last, two in PBEsol began from the best structure of a nearby charge. That stage, with its finds carried to nearby charges, lowered the first supercell's own state by 0.27 eV at +1.", "Only the nearest neighbours are listed, so longer bonds may be left out.", "Every value leaves out spin–orbit coupling, which in r²SCAN narrows the host's gap by 0.09 eV (3%).", "The host was relaxed with its symmetry kept. On a coarser k-mesh that both codes took, VASP's gap with the supercell's PAW files differs from our DFT code's in HSE06 by +0.014 eV (+0.3%), and in DD-RSH-CAM by −0.061 eV (−1.2%). The conduction-band bottom is set by our DFT code's gap, so depths below it from VASP's cells would change by as much against VASP's own.", "DD-RSH-CAM's share of exact exchange comes from the electronic permittivity in r²SCAN, and wasn't made self-consistent. Fitted to the screening in the random-phase approximation on r²SCAN's bands, its inverse range is 1.34 Å⁻¹.", "The search can still miss a lower structure. In 91 settled defects of a random sample, twelve further random starting structures at each charge that they held lowered the least energy at some Fermi level by over 0.1 eV in 11, in r²SCAN's first supercell. The median of those falls was 0.4 eV (17% of the gap), and the largest 1.9 eV. Counting unstable charges too, 27 of 424 states fell by over 0.1 eV. This record's values include no such further random structures.", "At a charge of +1, the stage with random starts replaced the search's earlier state, for a gain of under 0.5 eV. That earlier state didn't go on to any larger supercell or hybrid, where it could be the lower. ", "To scale any error here, 0.1 eV is 2.4% of this crystal's gap in HSE06. The tests and other runs of ours that the methods' notes cite mostly used earlier builds of the programs."], "on r²SCAN": ["Aligned by the mean electrostatic potential, HSE06's valence-band top lies 0.56 eV below r²SCAN's, and its conduction-band bottom 0.20 eV above r²SCAN's, whose gap is 3.41 eV with the supercell's settings. Unless it is said below, a deep level stays put while those edges move, so its depth changes by that edge's shift.", "With r²SCAN, VASP also relaxed the states that are stable or nearly so in a larger supercell, of 96 atoms whose images lie 12.4 Å apart, and corrected them likewise. That changed their energies by +0.01 eV at +1, +0.02 eV at 0, +0.05 eV at 0 with the hole trapped and +0.02 eV at −1. The results include those changes, while the structures and the relaxation that follows a capture are the first cell's. Any other charge takes the change of the nearest one that was repeated without a trapped carrier. Counting from the valence-band top, the first cell alone gave (+1/0) at 1.19 eV; (0/−1) at 1.25 eV.", "The level (+1/−1) takes more than one electron at once, but there the charge 0 lies 0.00 eV higher with its hole self-trapped (and its self-interaction taken out), so near that a negative U isn't shown.", "At a charge of −1, it has 4 O at 1.98 to 2.20 Å, where Te had 4 O at 1.88 to 2.13 Å. At a charge of +1, it has 5 O at 1.89 to 2.11 Å, where Te had 4 O at 1.88 to 2.13 Å, and lies 0.4 Å off the site.", "The following capture's numbers are only for information, and aren't settled, since one of its two states is never stable. At a charge of 0 the defect can capture an electron from the conduction-band bottom, which frees 2.95 eV. The atoms then move, by 2.6 amu^½ Å in mass-weighted distance, and give 0.91 eV to phonons, so the emission peaks at 2.04 eV. Of that relaxation, 0.34 eV is the correction for the cell's size, mostly for the ions' polarisation beyond it. The motion and its forces are only those within the cell. By the forces that set off that motion, the phonons' mean energy is 66 meV, and so the Huang–Rhys factor is 14. That makes the band 0.57 eV wide at half its height in the cold, and 0.62 eV at 300 K. The two states' parabolas cross 1.1 eV up, which is the classical barrier to capture without light. Any error in HSE06's gap passes into these energies. This capture is at the level (0/−1), 1.22 eV above the valence-band top and 2.95 eV below the conduction-band bottom. That isn't among the levels above, since the state at a charge of 0 misses being stable by 0.00 eV where it comes nearest. In that state the hole traps itself. 35% of its orbital is on one Sb, with 26% in all on two O nearby. The Sb's 4 bonds to O, of 1.98 to 2.20 Å, shorten by between 0.06 and 0.12 Å.", "With the Fermi level at the valence-band top, the formation energy is 1.48 eV at a charge of 0. By these runs that charge is never stable.", "O₂ is taken as no richer than at 1000 K and 1 bar, and all else is at 0 K. With the Fermi level less than 1.46 eV below the conduction-band bottom its energy is below zero, so it would form until it had pushed the Fermi level back.", "HSE06 often makes so wide a gap too narrow, by a few tenths of an eV or, in the widest, by over 2 eV, so levels may lie further from one edge or both than is given, and one just inside the true gap may be missed. The edges' error also passes into the formation energies of charged states, and of those with a shallow or localised carrier.", "The chemical potentials rest on energies at 0 K in r²SCAN, by our DFT code, of the elements, the host and any competing phases, each relaxed within its symmetry and searched for lower magnetic states in small cells. Those phases were picked from lists of known and predicted crystals by earlier calculations and learned potentials' estimates, so one may have been missed. Unmeasured cells that seem to be only the host with a little of the guest weren't counted.", "The formation energy depends only on the difference between the two chemical potentials, and other pairs may give the same."], "on HSE06": ["Our DFT code then relaxed the perfect cell and four of the defect's structures in HSE06, on the same lattice. The perfect cell's atoms moved by up to 0.02 Å, which gained 0.09 eV, and the defect's structures were given the same moves beforehand. The valence-band top and the gap of 4.20 eV are HSE06's by our DFT code for the crystal's own cell, whose atoms were relaxed likewise, but on a k-mesh and with its symmetry kept. That widened the gap by 0.03 eV.", "At each structure's end our DFT code searched for a lower electronic state, with the net spin free. The atoms were held in that search, so it can miss a state that is lower only once they have moved. For the states that count it found none more than 0.03 eV lower.", "With r²SCAN, VASP also relaxed the states that are stable or nearly so in a larger supercell, of 96 atoms whose images lie 12.4 Å apart, and corrected them likewise. That changed their energies by +0.01 eV at +1, +0.05 eV at 0 and +0.02 eV at −1. HSE06 wasn't run in that cell, and its energies at those charges are given the same changes. Any other charge takes the change of the nearest one that was repeated without a trapped carrier. Where its own hole is spread and not trapped, that state takes the change of the one without it.", "As the Fermi level rises through the gap, the defect's charge goes from +1 to −1. (+1/−1) lies 1.13 eV above the valence-band top and 3.06 eV below the conduction-band bottom. It takes more than one electron at once (negative U), and there the charge 0 lies 0.16 eV higher.", "Counting from the valence-band top, the study from r²SCAN's energies, in HSE06's gap of 4.17 eV on r²SCAN's structure, has (+1/−1) at 1.23 eV.", "At a charge of −1, it has 4 O at 1.97 to 2.20 Å, where Te had 4 O at 1.87 to 2.12 Å. At a charge of +1, it has 5 O at 1.86 to 2.08 Å, where Te had 4 O at 1.87 to 2.12 Å, and lies 0.4 Å off the site.", "The defect's own relaxation in HSE06 gained 0.04 eV at +1, 0.01 eV at 0 and 0.01 eV at −1.", "The following capture's numbers are only for information, and aren't settled, since one of its two states isn't counted as stable. At a charge of 0 the defect can capture an electron from the conduction-band bottom, which frees 3.22 eV. The atoms then move, by 2.9 amu^½ Å in mass-weighted distance, and give 1.05 eV to phonons, so the emission peaks at 2.17 eV. Of that relaxation, 0.36 eV is the correction for the cell's size, mostly for the ions' polarisation beyond it. The motion and its forces are only those within the cell. By the forces that set off that motion, the phonons' mean energy is 68 meV, and so the Huang–Rhys factor is 15. That makes the band 0.63 eV wide at half its height in the cold, and 0.68 eV at 300 K. The two states' parabolas cross 1.1 eV up, which is the classical barrier to capture without light. Any error in HSE06's gap passes into these energies. This capture is at the level (0/−1), 0.97 eV above the valence-band top and 3.22 eV below the conduction-band bottom. That isn't among the levels above, since the state at a charge of 0 misses being stable by 0.16 eV where it comes nearest. In that state, with one unpaired electron and 41% of the atoms' spin on one Sb, it has 4 O at 1.91 to 2.08 Å, where Te had 4 O at 1.87 to 2.12 Å.", "HSE06 often makes so wide a gap too narrow, by a few tenths of an eV or, in the widest, by over 2 eV, so levels may lie further from one edge or both than is given, and one just inside the true gap may be missed."], "on DD-RSH-CAM": ["Our DFT code then relaxed the perfect cell and four of the defect's structures in DD-RSH-CAM, on the same lattice. The perfect cell's atoms moved by up to 0.05 Å, which gained 0.74 eV, and the defect's structures were given the same moves beforehand. The valence-band top and the gap of 4.97 eV are DD-RSH-CAM's by our DFT code for the crystal's own cell, whose atoms were relaxed likewise, but on a k-mesh and with its symmetry kept. That widened the gap by 0.08 eV. DD-RSH-CAM's share of exact exchange falls from 100% at short range to 20% at long range, which is the inverse of the crystal's electronic permittivity, and is half way between at 0.4 Å.", "At each structure's end our DFT code searched for a lower electronic state, with the net spin free. The atoms were held in that search, so it can miss a state that is lower only once they have moved. For the states that count it found none more than 0.03 eV lower.", "With r²SCAN, VASP also relaxed the states that are stable or nearly so in a larger supercell, of 96 atoms whose images lie 12.4 Å apart, and corrected them likewise. That changed their energies by +0.01 eV at +1, +0.05 eV at 0 and +0.02 eV at −1. DD-RSH-CAM wasn't run in that cell, and its energies at those charges are given the same changes. Any other charge takes the change of the nearest one that was repeated without a trapped carrier. Where its own hole is spread and not trapped, that state takes the change of the one without it.", "As the Fermi level rises through the gap, the defect's charge goes from +1 to −1. (+1/−1) lies 1.56 eV above the valence-band top and 3.41 eV below the conduction-band bottom. It takes more than one electron at once (negative U), and there the charge 0 lies 0.20 eV higher.", "Counting from the valence-band top, the study from r²SCAN's energies, in HSE06's gap of 4.2 eV, has (+1/−1) at 1.23 eV. That puts (+1/−1) 2.94 eV below HSE06's conduction-band bottom.", "At a charge of −1, it has 4 O at 1.95 to 2.19 Å, where Te had 4 O at 1.85 to 2.10 Å. At a charge of +1, it has 5 O at 1.85 to 2.03 Å, where Te had 4 O at 1.85 to 2.10 Å, and lies 0.5 Å off the site, and one O atom has moved 0.8 Å towards the defect's site.", "The defect's own relaxation in DD-RSH-CAM gained 0.16 eV at +1, 0.01 eV at 0 and 0.02 eV at −1.", "The following capture's numbers are only for information, and aren't settled, since one of its two states isn't counted as stable. At a charge of 0 the defect can capture an electron from the conduction-band bottom, which frees 3.61 eV. The atoms then move, by 3.0 amu^½ Å in mass-weighted distance, and give 1.18 eV to phonons, so the emission peaks at 2.43 eV. Of that relaxation, 0.38 eV is the correction for the cell's size, mostly for the ions' polarisation beyond it. The motion and its forces are only those within the cell. By the forces that set off that motion, the phonons' mean energy is 70 meV, and so the Huang–Rhys factor is 17. That makes the band 0.68 eV wide at half its height in the cold, and 0.72 eV at 300 K. The two states' parabolas cross 1.3 eV up, which is the classical barrier to capture without light. Any error in DD-RSH-CAM's gap passes into these energies. This capture is at the level (0/−1), 1.36 eV above the valence-band top and 3.61 eV below the conduction-band bottom. That isn't among the levels above, since the state at a charge of 0 misses being stable by 0.20 eV where it comes nearest. In that state, with one unpaired electron and 44% of the atoms' spin on one Sb, it has 4 O at 1.88 to 2.05 Å, where Te had 4 O at 1.85 to 2.10 Å.", "In our tests on oxides of Zn, Cd or main-group metals, DD-RSH-CAM's gap was usually wider than the measured one, in nine of them by 0.7 eV on average. So this gap may be too wide, and levels may lie nearer one edge or both than is given."]}, "run_times": ["HSE06 single point, with a search for lower states, in our DFT code, 2 runs (48 atoms): 151 to 170 s each on 8 vCPUs (AMD EPYC, Intel Xeon).", "HSE06 relaxation, with a search for lower states, in our DFT code, 5 runs (48 atoms): 140 to 594 s each on 8 vCPUs (AMD EPYC, Intel Xeon).", "HSE06 band edges of the host in our DFT code (12 atoms): 13 s on 16 vCPUs (AMD EPYC).", "HSE06 relaxation of the host's own cell in our DFT code (12 atoms): 64 s on 8 vCPUs (Intel Xeon).", "HSE06 band edges of the host in our DFT code (12 atoms): 73 s on 8 vCPUs (Intel Xeon).", "DD-RSH-CAM single point, with a search for lower states, in our DFT code, 2 runs (48 atoms): 196 to 201 s each on 8 vCPUs (AMD EPYC, Intel Xeon).", "DD-RSH-CAM relaxation, with a search for lower states, in our DFT code, 6 runs (48 atoms): 189 to 1,158 s each on 8 vCPUs (AMD EPYC, Intel Xeon).", "DD-RSH-CAM band edges of the host in our DFT code (12 atoms): 32 s on 16 vCPUs (AMD EPYC).", "DD-RSH-CAM relaxation of the host's own cell in our DFT code (12 atoms): 380 s on 8 vCPUs (Intel Xeon).", "DD-RSH-CAM band edges of the host in our DFT code (12 atoms): 66 s on 8 vCPUs (AMD EPYC).", "HSE06 single point of a reference in our DFT code, 2 runs (2 to 3 atoms): 36 to 43 s each on 8 vCPUs (AMD EPYC).", "r²SCAN single point, with a search for lower states, in our DFT code, 3 runs (48 atoms): 40 to 66 s each on 8 vCPUs (Intel Xeon).", "r²SCAN single point of a reference in our DFT code, 2 runs (2 to 3 atoms): 5 to 10 s each on 8 vCPUs (AMD EPYC).", "G₀W₀ of the host in our DFT code (12 atoms): 9 s on 16 vCPUs (AMD EPYC).", "G₀W₀ of a doped supercell in our DFT code, 2 runs (48 atoms): 29 to 71 s each on 16 vCPUs (AMD EPYC)."]}